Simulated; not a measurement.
{"formula": "BaMgBiF", "space_group": "P4/nmm", "property": "point defect", "of": {"defect": "Nd on Ba's site"}, "method": {"name": "HSE06 supercell at one k-point, with the atoms held where r²SCAN+rVV10 left them after a search in PBEsol, and corrected for its size, with the 4f electrons of Nd held in the core, as many as Nd³⁺ has", "program": "VASP 6.6.1, with our DFT code for the band gap and the permittivities, and pydefect 0.10.1 for the correction", "known_error": "This sort of defect wasn't checked systematically, but donors' levels deeper than 0.1 eV were 0.3 eV from measured ones on average, and anion vacancies' 0.5 eV; any level at which the 4f shell of Nd gains or loses an electron is missing, and so is any charge that needs one."}, "notes": ["Charges from +1 to −1 were calculated, in a supercell of 48 atoms whose images lie 10.4 Å apart. There, at one mean-value k-point, away from Γ, VASP relaxed eight defect structures with PBEsol, and then, with r²SCAN+rVV10, the best at each charge that the defect held. A relaxation stops, often at its first step in the second functional, once it is predicted to gain under 4 meV more in the first or 8 meV in the second, and that gain is counted. One that runs out of steps may have up to 50 meV left. The size correction (after Kumagai and Oba) uses a static permittivity of 14.4 to 15.7 by axis.", "Only the nearest neighbours are listed, so longer bonds may be left out.", "A shallow level's depth isn't the hybrid's own, since the model takes its mass and permittivity from the study in r²SCAN.", "The remaining notes are on the crystal's structure and ground state.", "Without spin–orbit coupling, the gap in r²SCAN+rVV10 of a compound of Pb, Bi or Po can be far wider than the real one, as it is in PbTe and Bi₂Te₃.", "With spin–orbit coupling a gap in r²SCAN+rVV10 is usually too narrow, so it needn't be nearer the real one than the gap without."], "caution": "Some of these results are doubtful; see the notes after them.", "values": {"host_band_gap_eV": 1.5, "stable_charges": [1, 0], "transition_levels": [{"charges": "+1/0", "above_valence_band_eV": 1.48, "below_conduction_band_eV": 0.02, "kind": "shallow donor"}]}, "structure": {"origin_choice": 2, "cell": {"a": 4.656, "c": 9.748}, "sites": [["Ba", "2c", 0.25, 0.25, 0.3655], ["Mg", "2a", 0.75, 0.25, 0], ["Bi", "2c", 0.25, 0.25, 0.8156], ["F", "2b", 0.75, 0.25, 0.5]], "relaxed_in": "r²SCAN+rVV10", "starting_structure": "a calculated one, made by putting other elements into a structure from the Materials Project or the Crystallography Open Database and relaxing it with the learned potential PET-OMat"}, "ground_state": {"method": "r²SCAN+rVV10", "program": "our DFT code", "energy_above_hull_meV_per_atom": 0, "magnetic_order": "none"}, "notes_on_the_results": {"notes": ["VASP then ran HSE06 on two of the defect's structures and on the perfect cell, with the atoms held. Those are the states that were stable in r²SCAN or might become so, and the hybrid hasn't tested any other charge. The valence-band top is the perfect cell's highest level, moved by r²SCAN's step from its k-point to the true top, and the gap of 1.5 eV is HSE06's by our DFT code. These values leave out spin–orbit coupling, which narrows the ground state's gap by 0.56 eV.", "As the Fermi level rises through the gap, the defect's charge goes from +1 to 0. (+1/0) is shallow: no deeper state of its electron was found, and a hydrogen-like model with a calculated band mass of 0.35 free-electron masses binds it by roughly 0.022 eV. No negative state was found to be stable in the gap.", "Counting from the valence-band top, the study from r²SCAN+rVV10's energies, in the same gap, has (+1/0) shallow, about 0.022 eV from the conduction-band bottom by a hydrogen-like model.", "At a charge of +1, it has 4 F at 2.34 Å and 4 Bi at 3.66 to 3.69 Å, where Ba had 4 F at 2.67 Å and 4 Bi at 3.74 Å.", "The 4f electrons of Nd are held in the core, so any band edge, level or trapping that they would bring is left out. At a charge of −1 the extra electrons spread widely from each of the search's usual starting structures that settled in PBEsol, whose conduction band lies too low. So three distorted starting structures were relaxed again at a k-point where that band lies 0.41 eV higher. None gave a settled structure with those electrons localised in the gap. A DX centre isn't ruled out."]}, "run_times": {"this_property": ["Our DFT code, r²SCAN single point, 2 runs (8 atoms): 9 s (75 k-points) and 16 s (192 k-points) on 4 vCPUs (AMD EPYC).", "Our DFT code, r²SCAN single point with band energies, 2 runs (8 atoms, 75 k-points): 7 s (bands at 3 k-points) and 25 s (bands at 58 k-points) on 4 vCPUs (AMD EPYC).", "Our DFT code, HSE06 single point (8 atoms, 64 k-points): 24 s on 16 vCPUs (AMD EPYC).", "Our DFT code, r²SCAN single point with band energies (8 atoms, 147 k-points, bands at 4 k-points): 11 s on 4 vCPUs (AMD EPYC).", "Our DFT code, r²SCAN DFPT Γ-point phonons, permittivity and Born charges with their ground state (8 atoms, 100 k-points, 500-point k-mesh for the density and further k-points of its own for the field's response): 59 s on 16 vCPUs (AMD EPYC).", "pydefect, finite-size charge corrections, 10 runs: 2 to 3 s each on 4 vCPUs, summing to 22 s.", "Its runs, timed or not, include those on the perfect crystal, and the semilocal search for the defect's structures."]}}